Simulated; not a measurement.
{"formula": "NaMgAs", "space_group": "P4/nmm", "property": "pair of antisites", "of": {"defect": "Mg and Na on each other's sites", "charge": 0}, "method": {"name": "r²SCAN supercell, relaxed in a fixed cell", "program": "dft", "known_error": "It wasn't checked against measurement; in our tests larger cells changed it by up to 0.52 eV, and may change it by more where the two atoms aren't neighbours or leave their sites."}, "notes": ["Two nearby atoms of unlike elements, from among As, Mg and Na, were exchanged in a supercell of 60 atoms that repeats every 12.1 Å, and all atoms were relaxed in the fixed cell.", "Only the neutral defect was calculated, though in a crystal with a gap a charged one may cost less.", "The remaining notes are on the crystal's structure and ground state.", "The gap in r²SCAN is typically 20 to 30% too narrow, by our tests."], "values": {"energy_to_exchange_two_nearby_atoms_eV": 1.54}, "structure": {"origin_choice": 2, "cell": {"a": 4.393, "c": 7.111}, "sites": [["Na", "2c", 0.25, 0.25, 0.3674], ["Mg", "2a", 0.75, 0.25, 0], ["As", "2c", 0.25, 0.25, 0.7843]], "relaxed_in": "r²SCAN", "starting_structure": "a measured one from the Crystallography Open Database"}, "ground_state": {"method": "r²SCAN", "program": "dft", "energy_above_hull_meV_per_atom": 0, "magnetic_order": "none"}, "notes_on_the_results": {"notes": ["The cheapest pair that stays exchanged is Mg–Na (3.41 Å), whose exchange takes 1.54 eV.", "The mean distance to the atoms that were nearest to each site goes from 2.68 to 2.81 Å with Na on Mg's site (4 As) and from 3.22 to 3.22 Å with Mg on Na's site (5 As, which end at 2.75 to 3.89 Å). Those atoms are each site's nearest before the swap, and needn't be so afterwards. The distances that shorten by 0.4 Å or more, to under 3.6 Å, are 2 As–Mg from 3.29 to 2.78 Å. One Mg atom moves by 0.8 Å.", "The crystal's gap in r²SCAN is 1.70 eV, and the swap leaves no level deep in it, and no free electrons or holes.", "A learned potential (PET-OMat) gave DFT its first guesses, and found no other low minimum by pushing the atoms around this pair, leaving aside any in which it goes back. Also relaxed: As–Mg (5.15 Å), 5.90 eV higher. As–Na (3.29 Å) and As–Mg (2.68 Å) don't count, since on relaxing one of the two atoms goes back to its own site. A further pair was relaxed only with that potential, which puts As–Na (2.96 Å) higher, though it can misrank them."]}, "run_times": {"this_property": ["The learned potential PET-OMat, relaxations of a supercell with an antisite pair, 2 runs (60 atoms): 26 s (1 defect position) and 80 s (4 defect positions) on 16 vCPUs (AMD EPYC).", "r²SCAN relaxation in a fixed cell, 7 runs (60 atoms, 4 k-points): from 18 s (5 steps) to 1.8 min (33 steps) on 16 vCPUs (AMD EPYC), summing to 6.2 min.", "r²SCAN single point, 10 runs (60 atoms): from 21 s (4 k-points, spin-polarised) to 2.0 min (16 k-points, spin-polarised) on 16 vCPUs (AMD EPYC), summing to 8.2 min.", "r²SCAN single point, 2 runs (6 atoms): 4 s (40 k-points) and 6 s (160 k-points) on 4 vCPUs (AMD EPYC).", "Together these used 4.3 vCPU-hours.", "Its runs, timed or not, include those on the perfect crystal."]}}